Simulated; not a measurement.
{"material": "amorphous Al₁O₀.₆N₀.₆ on GaN", "family": "amorphous insulators on GaN and silicon carbide", "design": {"channel": "GaN", "host": "Al", "guest": null, "share": 0.5, "nitrogen": 0.5}, "what": "one cell of amorphous Al₁O₀.₆N₀.₆", "formula": "Al60N36O36", "method": "Quenched from the melt with the learned potential PET-MAD, which also gave the vibrations, and relaxed with its cell in r²SCAN (our DFT code). The gap with vibrations is from one snapshot, so its difference from the gap at rest is noisy. A gap is at Γ. It passes over one filled level for every 20 anions, and up to as many empty ones that are spread over fewer than ten atoms. Our DFT code is version 0.2.0, and VASP is version 6.6.1, in our patched build r10. PET-MAD gives forces in two ways, as the gradient of its energy and by a quicker direct prediction, which needn't agree with it. This cell was quenched with the gradient, and the glasses in the method's own check against measurements with the direct forces. The optical permittivity is from r²SCAN in VASP.", "check_against_measurements": {"summary": "Barriers for holes were compared with 18 photoemission values from three groups, mostly of simple oxides on GaN. A change of insulator within one group's values was 0.63 eV off, against 1.03 eV for predicting no change, but among the metal oxides alone it was hardly better than predicting no change. Barriers for electrons failed the same check (1.6 eV off, no better than no change), and oxynitrides, the interface's own dipole and the other properties are unchecked.", "properties": {"barrier for holes": {"bar": "missed, with an error in a change of 0.63 eV, where 0.5 was allowed and predicting no change gives 1.03", "least_change_taken_as_resolved": "0.65 eV"}}, "failed": {"barrier for electrons": "an error in a change of 1.63 eV, against a bar of 0.50 and 1.60 for predicting no change"}}, "known_limit": "Against 12 measured cases on GaN and SiC, ten of this method's conduction edges were within about 0.8 eV, as often high as low. MgO's was about 3 eV too low, and that of an oxide of Al and Ti 1.5 eV too high. So a change in the barrier for electrons between insulators was no better than predicting none.", "caveats": ["By our own rule, a cell is partly crystallised if its cations' strongest Bragg peak is over half a perfect crystal's. Glassy ones have 0.15 to 0.4 of it, and some lie between.", "The hybrid's gaps of these glasses can miss those of real films by about 2 eV either way. Silica's is 9.9 eV against a measured 8.9 (Afanas'ev and Stesmans, 2000), and MgO's barriers on GaN are 2.3 eV for holes and 0.1 for electrons, against a measured 1.2 and 2.8 (Supardan and colleagues, 2019)."], "quench_ps": 13.8, "partly_crystallised": false, "density_g_cm3": 3.012, "optical_permittivity_zz": 3.531, "gap_ev": {"r2scan": 3.28, "hse06": 4.121, "dielectric_dependent_pbe0": 5.13, "dielectric_dependent_pbe0_with_vibrations": 5.1}, "cations": {"Al": {"anions_around": 4.133, "median_bond_angstrom": 1.856}}, "largest_force_left_ev_angstrom": 0.016, "structure_from_learned_potential": {"lattice_angstrom": [[11.434, 0.0, 0.0], [0.0, 11.434, 0.0], [0.0, 0.0, 11.434]], "sites_fractional": [["Al", 0.5096, 0.1585, 0.0226], ["Al", 0.0018, 0.5779, 0.8479], ["Al", 0.3111, 0.9146, 0.6769], ["O", 0.8912, 0.5757, 0.2074], ["N", 0.8001, 0.1692, 0.1703], ["Al", 0.4142, 0.1357, 0.5313], ["Al", 0.819, 0.6522, 0.6574], ["Al", 0.1581, 0.4988, 0.4627], ["Al", 0.3085, 0.4925, 0.2575], ["O", 0.3141, 0.4989, 0.4148], ["O", 0.8616, 0.7843, 0.1044], ["Al", 0.4305, 0.2601, 0.2877], ["O", 0.1753, 0.4811, 0.638], ["O", 0.5401, 0.1735, 0.7725], ["O", 0.6992, 0.5827, 0.0498], ["N", 0.7494, 0.5251, 0.5624], ["N", 0.3861, 0.1279, 0.373], ["O", 0.4429, 0.531, 0.6036], ["Al", 0.6483, 0.2778, 0.8355], ["Al", 0.4388, 0.2883, 0.7297], ["Al", 0.9409, 0.908, 0.0381], ["N", 0.4779, 0.8938, 0.3167], ["Al", 0.8342, 0.2365, 0.4965], ["N", 0.9946, 0.5185, 0.4236], ["O", 0.291, 0.7364, 0.2271], ["Al", 0.229, 0.0858, 0.3847], ["Al", 0.3316, 0.9359, 0.9833], ["N", 0.1378, 0.6812, 0.5136], ["N", 0.1567, 0.5385, 0.2387], ["Al", 0.0379, 0.3323, 0.0068], ["N", 0.3555, 0.8175, 0.5559], ["Al", 0.3224, 0.883, 0.268], ["O", 0.1698, 0.1471, 0.2508], ["Al", 0.1138, 0.6246, 0.6598], ["Al", 0.0582, 0.2498, 0.4903], ["Al", 0.0301, 0.9283, 0.3158], ["Al", 0.6991, 0.6619, 0.4485], ["Al", 0.6978, 0.453, 0.7008], ["O", 0.9484, 0.1807, 0.3945], ["N", 0.6288, 0.7865, 0.9353], ["Al", 0.1661, 0.046, 0.1277], ["Al", 0.1998, 0.4201, 0.788], ["O", 0.7819, 0.333, 0.7717], ["N", 0.201, 0.0866, 0.9758], ["Al", 0.8693, 0.9192, 0.8114], ["Al", 0.2011, 0.8263, 0.5001], ["N", 0.1416, 0.6809, 0.8126], ["O", 0.4084, 0.2748, 0.9903], ["O", 0.9992, 0.9536, 0.4755], ["Al", 0.3444, 0.4228, 0.0164], ["Al", 0.7142, 0.6595, 0.9087], ["Al", 0.6537, 0.8435, 0.6582], ["O", 0.8622, 0.9369, 0.3025], ["Al", 0.2204, 0.1771, 0.6772], ["Al", 0.9504, 0.2902, 0.7663], ["Al", 0.0608, 0.0858, 0.8875], ["O", 0.9199, 0.9647, 0.6721], ["Al", 0.5997, 0.8201, 0.2393], ["N", 0.1641, 0.1332, 0.5269], ["N", 0.0153, 0.7615, 0.3091], ["Al", 0.3959, 0.6817, 0.1169], ["O", 0.5371, 0.9046, 0.7427], ["N", 0.3973, 0.2826, 0.5784], ["Al", 0.418, 0.4173, 0.4993], ["N", 0.4121, 0.5205, 0.132], ["N", 0.8527, 0.7324, 0.5137], ["Al", 0.8173, 0.1455, 0.0013], ["O", 0.7152, 0.1824, 0.566], ["N", 0.4366, 0.6804, 0.7699], ["Al", 0.1556, 0.3022, 0.2473], ["Al", 0.6644, 0.2566, 0.1396], ["O", 0.8856, 0.6309, 0.9336], ["Al", 0.2677, 0.2238, 0.9407], ["Al", 0.8766, 0.4456, 0.4988], ["N", 0.8017, 0.9864, 0.9532], ["N", 0.0725, 0.1406, 0.7366], ["N", 0.5554, 0.3998, 0.7718], ["Al", 0.4498, 0.5214, 0.7687], ["O", 0.3532, 0.0665, 0.6733], ["N", 0.3643, 0.7627, 0.9879], ["N", 0.9532, 0.2078, 0.9368], ["O", 0.9608, 0.6043, 0.6993], ["Al", 0.8623, 0.7851, 0.2608], ["O", 0.1986, 0.3389, 0.0263], ["N", 0.2935, 0.8967, 0.8289], ["O", 0.5116, 0.361, 0.3809], ["N", 0.5257, 0.1762, 0.1843], ["O", 0.7207, 0.5872, 0.7748], ["O", 0.1542, 0.9006, 0.6445], ["Al", 0.4856, 0.7945, 0.8708], ["Al", 0.1385, 0.8459, 0.8135], ["N", 0.0155, 0.9169, 0.8886], ["N", 0.9438, 0.3153, 0.5909], ["Al", 0.0542, 0.0276, 0.6127], ["Al", 0.0038, 0.4897, 0.2614], ["Al", 0.4768, 0.0359, 0.7953], ["O", 0.6333, 0.5622, 0.3366], ["N", 0.2821, 0.2769, 0.7879], ["O", 0.3082, 0.3371, 0.2356], ["Al", 0.2988, 0.6687, 0.8681], ["Al", 0.6611, 0.0605, 0.5061], ["O", 0.7818, 0.7997, 0.7404], ["O", 0.3034, 0.9641, 0.1388], ["O", 0.644, 0.3994, 0.1886], ["O", 0.719, 0.7605, 0.3158], ["O", 0.5177, 0.0163, 0.5331], ["Al", 0.4865, 0.8687, 0.4768], ["N", 0.0367, 0.9623, 0.1529], ["Al", 0.6578, 0.4116, 0.3458], ["Al", 0.8926, 0.2606, 0.2673], ["N", 0.0083, 0.342, 0.1809], ["Al", 0.5927, 0.5517, 0.169], ["Al", 0.4475, 0.6882, 0.6097], ["O", 0.6572, 0.0625, 0.3534], ["N", 0.7987, 0.3468, 0.3805], ["Al", 0.8437, 0.6303, 0.0806], ["N", 0.2033, 0.9252, 0.368], ["N", 0.0429, 0.4193, 0.8558], ["Al", 0.1443, 0.6924, 0.2494], ["O", 0.6589, 0.9401, 0.1549], ["Al", 0.6529, 0.9284, 0.9947], ["Al", 0.8735, 0.8897, 0.5407], ["Al", 0.7601, 0.0311, 0.2415], ["N", 0.6634, 0.2184, 0.9815], ["N", 0.487, 0.0104, 0.9571], ["Al", 0.9894, 0.6773, 0.4463], ["N", 0.3195, 0.5016, 0.8731], ["N", 0.5848, 0.7488, 0.5418], ["O", 0.1418, 0.3436, 0.4015], ["O", 0.5378, 0.7023, 0.1709], ["O", 0.7282, 0.9379, 0.5586], ["Al", 0.5104, 0.0534, 0.2926]]}, "structure_after_r2scan": {"lattice_angstrom": [[11.261, 0.129, 0.098], [0.129, 11.636, -0.043], [0.098, -0.043, 11.358]], "sites_fractional": [["Al", 0.5117, 0.1604, 0.0212], ["Al", 0.0005, 0.5787, 0.8488], ["Al", 0.3175, 0.918, 0.6757], ["O", 0.8922, 0.5785, 0.2062], ["N", 0.8014, 0.1674, 0.1704], ["Al", 0.4113, 0.1382, 0.5307], ["Al", 0.8187, 0.6506, 0.657], ["Al", 0.1572, 0.4873, 0.4709], ["Al", 0.308, 0.4903, 0.2541], ["O", 0.3095, 0.4945, 0.4128], ["O", 0.8643, 0.7872, 0.1066], ["Al", 0.431, 0.2596, 0.2882], ["O", 0.1756, 0.4812, 0.6388], ["O", 0.5397, 0.1741, 0.7726], ["O", 0.6986, 0.5875, 0.0498], ["N", 0.7516, 0.5267, 0.5631], ["N", 0.3859, 0.1302, 0.3718], ["O", 0.4442, 0.5325, 0.599], ["Al", 0.6485, 0.2774, 0.8328], ["Al", 0.4375, 0.2888, 0.729], ["Al", 0.9423, 0.9083, 0.04], ["N", 0.4788, 0.8964, 0.3167], ["Al", 0.8335, 0.2385, 0.498], ["N", 0.9992, 0.5189, 0.422], ["O", 0.2929, 0.7355, 0.2325], ["Al", 0.2292, 0.085, 0.3825], ["Al", 0.33, 0.9423, 0.9837], ["N", 0.1388, 0.6857, 0.5173], ["N", 0.1573, 0.5391, 0.22], ["Al", 0.034, 0.3343, 0.0085], ["N", 0.3558, 0.819, 0.554], ["Al", 0.3232, 0.8806, 0.2682], ["O", 0.1706, 0.148, 0.2488], ["Al", 0.1167, 0.6272, 0.6612], ["Al", 0.0592, 0.246, 0.4876], ["Al", 0.0314, 0.9267, 0.3175], ["Al", 0.7003, 0.6609, 0.4476], ["Al", 0.6998, 0.4548, 0.7024], ["O", 0.9486, 0.1789, 0.3941], ["N", 0.6207, 0.7909, 0.9325], ["Al", 0.1654, 0.0462, 0.1287], ["Al", 0.1976, 0.419, 0.79], ["O", 0.7836, 0.3336, 0.7717], ["N", 0.2048, 0.0852, 0.9752], ["Al", 0.8703, 0.9158, 0.8142], ["Al", 0.198, 0.8293, 0.5025], ["N", 0.142, 0.682, 0.8145], ["O", 0.4088, 0.2746, 0.9871], ["O", 0.0007, 0.9493, 0.4792], ["Al", 0.3449, 0.4208, 0.017], ["Al", 0.7103, 0.6643, 0.9089], ["Al", 0.6535, 0.8411, 0.659], ["O", 0.8604, 0.9359, 0.3071], ["Al", 0.2151, 0.1745, 0.6802], ["Al", 0.9506, 0.2883, 0.7663], ["Al", 0.0594, 0.0856, 0.8897], ["O", 0.9173, 0.9632, 0.6752], ["Al", 0.6004, 0.819, 0.2363], ["N", 0.1647, 0.1308, 0.5283], ["N", 0.0185, 0.7618, 0.3099], ["Al", 0.395, 0.6797, 0.1169], ["O", 0.532, 0.906, 0.7383], ["N", 0.4004, 0.2845, 0.5767], ["Al", 0.4187, 0.4175, 0.4984], ["N", 0.4161, 0.5199, 0.1298], ["N", 0.8525, 0.731, 0.5134], ["Al", 0.8173, 0.1441, 0.0006], ["O", 0.7194, 0.1762, 0.5694], ["N", 0.4339, 0.6771, 0.7692], ["Al", 0.1569, 0.3002, 0.2423], ["Al", 0.6648, 0.2567, 0.1393], ["O", 0.8835, 0.6393, 0.9328], ["Al", 0.2669, 0.2233, 0.9415], ["Al", 0.8792, 0.4449, 0.4972], ["N", 0.8004, 0.9862, 0.9537], ["N", 0.0653, 0.1404, 0.7378], ["N", 0.5548, 0.3985, 0.7694], ["Al", 0.4499, 0.521, 0.7649], ["O", 0.3508, 0.0699, 0.6756], ["N", 0.3555, 0.7597, 0.99], ["N", 0.9535, 0.2099, 0.9395], ["O", 0.9624, 0.604, 0.6997], ["Al", 0.864, 0.7871, 0.2642], ["O", 0.1966, 0.3363, 0.0284], ["N", 0.304, 0.8959, 0.8291], ["O", 0.5119, 0.3617, 0.3772], ["N", 0.5272, 0.1763, 0.183], ["O", 0.7182, 0.5875, 0.777], ["O", 0.1562, 0.9047, 0.6508], ["Al", 0.4738, 0.7962, 0.8671], ["Al", 0.1456, 0.8452, 0.8147], ["N", 0.0194, 0.9184, 0.8903], ["N", 0.9456, 0.3162, 0.5892], ["Al", 0.0516, 0.0268, 0.6149], ["Al", 0.0055, 0.4906, 0.2571], ["Al", 0.4776, 0.0383, 0.7951], ["O", 0.6336, 0.5615, 0.3365], ["N", 0.277, 0.2756, 0.7873], ["O", 0.31, 0.3376, 0.231], ["Al", 0.2971, 0.661, 0.8732], ["Al", 0.6618, 0.059, 0.5075], ["O", 0.7839, 0.7975, 0.7407], ["O", 0.3046, 0.9633, 0.1407], ["O", 0.6486, 0.3998, 0.1853], ["O", 0.7189, 0.7579, 0.3142], ["O", 0.515, 0.0178, 0.5319], ["Al", 0.4892, 0.8705, 0.4768], ["N", 0.0367, 0.9634, 0.1542], ["Al", 0.6586, 0.4132, 0.3437], ["Al", 0.8923, 0.2591, 0.2674], ["N", 0.0063, 0.3427, 0.1822], ["Al", 0.5925, 0.5518, 0.1693], ["Al", 0.4466, 0.6884, 0.6079], ["O", 0.6567, 0.0656, 0.3544], ["N", 0.7994, 0.3472, 0.3825], ["Al", 0.8427, 0.6367, 0.0817], ["N", 0.2031, 0.9278, 0.3693], ["N", 0.0398, 0.4209, 0.859], ["Al", 0.146, 0.6891, 0.2452], ["O", 0.6578, 0.9409, 0.1557], ["Al", 0.6474, 0.93, 0.9934], ["Al", 0.8739, 0.8859, 0.5442], ["Al", 0.7614, 0.0313, 0.2411], ["N", 0.6647, 0.2191, 0.9796], ["N", 0.4878, 0.0148, 0.9576], ["Al", 0.9931, 0.676, 0.4466], ["N", 0.3185, 0.4982, 0.8732], ["N", 0.5857, 0.7487, 0.5423], ["O", 0.1428, 0.3394, 0.3999], ["O", 0.5355, 0.7015, 0.1744], ["O", 0.726, 0.9354, 0.5596], ["Al", 0.5115, 0.0528, 0.2896]]}, "run_times": ["r²SCAN and HSE06 on the channel's crystal in our DFT code (4 atoms): 11 s on 16 vCPUs (Intel Xeon).", "melt and quench of the insulator on the channel with PET-MAD, 10 runs (316 atoms): 770 to 1,393 s each on 16 vCPUs (AMD EPYC, Intel Xeon).", "r²SCAN relaxation of the stack in our DFT code, 10 runs (406 atoms): 304 to 527 s each on 16 vCPUs (AMD EPYC, Intel Xeon).", "melt, quench and vibrations of the glass with PET-MAD, on its energy's gradient, 6 runs (132 atoms): 3,663 to 5,017 s each on 4 vCPUs (Intel Xeon).", "r²SCAN relaxation of the glass in our DFT code, 6 runs (132 atoms): 74 to 415 s each on 16 vCPUs (AMD EPYC, Intel Xeon).", "levels of the glass in our DFT code, once with HSE06 and twice with dielectric-dependent PBE0, 6 runs (132 atoms): 124 to 283 s each on 16 vCPUs (AMD EPYC)."]}